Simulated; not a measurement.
{"material": "amorphous Zn₇₃Si₂₇ oxide", "nominal_atomic_percent": {"O": 55.95, "Si": 11.89, "Zn": 32.16}, "how_its_cells_were_made": "The learned potential PET-MAD-S 1.6 cooled 6 melts of about 101 atoms (starting temperature 3200 to 3700 K) at 69 to 82 K/ps, with its pressure corrected to DFT's, to 45% of their starting temperature, and then to 300 K in a few ps. VASP, in r²SCAN+rVV10 without spin, then relaxed each glass's atoms and volume at 0 K. Springs kept the hot anions from pairing. So fast a quench leaves more disorder than a real glass has, and the composition may really crystallise or unmix.", "cell": "Number 5 of 6. One cell's values scatter about the glass's.", "atoms_in_the_cell": {"O": 57, "Si": 12, "Zn": 33}, "structure": {"method": "A learned potential's quench, last relaxed in r²SCAN+rVV10 by our DFT code.", "cubic_cell_side_angstrom": 10.752, "positions_angstrom": {"O": [[6.69, 9.0, 4.07], [8.75, 7.6, 1.89], [5.87, 2.17, 7.68], [2.19, 4.01, 8.92], [2.55, 9.71, 7.46], [8.63, 9.98, 5.4], [8.34, 0.91, 9.39], [9.04, 4.39, 4.9], [7.25, 0.75, 3.67], [10.23, 3.52, 10.35], [3.49, 3.77, 6.55], [5.96, 6.33, 1.67], [0.05, 0.38, 4.56], [7.95, 8.71, 7.78], [3.5, 1.46, 4.94], [7.73, 4.43, 0.09], [1.8, 7.21, 5.06], [6.11, 5.17, 8.58], [6.48, 7.39, 9.99], [7.12, 6.23, 4.58], [2.74, 2.43, 1.01], [9.11, 3.47, 7.8], [6.11, 1.75, 0.01], [9.65, 4.52, 1.89], [9.97, 9.09, 10.15], [2.05, 0.3, 3.02], [5.2, 8.86, 1.62], [4.63, 6.92, 3.75], [9.78, 7.45, 4.89], [1.16, 2.39, 7.11], [7.45, 10.38, 0.79], [5.2, 10.09, 9.13], [6.51, 3.55, 2.87], [10.29, 0.1, 7.22], [3.55, 7.11, 9.57], [0.86, 7.08, 10.52], [3.28, 7.06, 1.7], [0.65, 6.25, 3.06], [9.19, 6.45, 9.85], [0.67, 8.85, 3.37], [4.49, 0.57, 2.63], [4.46, 4.37, 0.49], [0.9, 3.69, 4.74], [3.35, 1.69, 8.2], [5.19, 8.03, 7.01], [0.01, 7.67, 8.02], [6.73, 3.95, 5.84], [3.31, 4.29, 2.99], [10.45, 10.66, 1.82], [8.51, 2.11, 1.03], [0.7, 1.18, 9.59], [1.86, 4.79, 0.75], [8.17, 6.01, 6.96], [6.14, 0.03, 6.0], [8.89, 1.82, 5.67], [2.46, 9.98, 0.14], [3.68, 9.57, 4.59]], "Si": [[0.55, 10.45, 3.18], [4.81, 7.38, 2.14], [2.54, 3.04, 7.67], [9.04, 3.64, 0.68], [3.49, 0.24, 3.87], [3.14, 3.99, 1.38], [10.34, 7.55, 9.55], [9.7, 0.4, 5.75], [0.46, 7.45, 4.15], [7.16, 10.37, 4.82], [7.8, 5.18, 5.6], [7.62, 1.11, 0.08]], "Zn": [[2.6, 8.13, 0.28], [4.64, 1.32, 6.46], [1.51, 0.47, 7.92], [9.93, 2.15, 8.9], [5.0, 1.31, 9.22], [6.13, 3.5, 1.0], [9.1, 9.32, 1.25], [2.71, 6.15, 3.45], [5.93, 5.24, 3.37], [10.4, 3.35, 6.18], [7.72, 6.58, 0.56], [6.3, 9.66, 7.57], [10.48, 4.48, 3.59], [7.57, 2.66, 4.13], [9.32, 7.65, 6.77], [7.62, 2.46, 7.11], [0.62, 10.47, 0.04], [8.15, 7.59, 3.67], [8.24, 4.95, 8.82], [5.16, 8.19, 5.11], [3.23, 0.59, 1.15], [2.23, 5.73, 9.69], [6.63, 7.05, 8.01], [3.84, 8.67, 8.42], [2.71, 3.25, 4.67], [9.1, 10.0, 8.57], [5.11, 5.92, 10.13], [6.16, 10.42, 2.37], [1.35, 2.89, 10.41], [0.2, 5.86, 1.17], [2.42, 8.75, 5.93], [5.99, 9.1, 10.58], [5.29, 4.1, 7.27]]}}, "density": {"method": "The volume that VASP's r²SCAN+rVV10 gave after the learned potential's quench.", "known_error": "It was 4% from the measured density (root mean square) in 45 oxide glasses and dense films.", "g_per_cm3": 4.55}, "thermal_conductivity": {"method": "Calculated by the harmonic theory of Allen and Feldman, in r²SCAN+rVV10 without spin, by our plane-wave PAW DFT code. That relaxed the cell's atoms again at its volume, to 0.003 eV/Å, and found its force constants by perturbation theory, at 500 eV and Γ. They were interpolated to 4×4×4 wavevectors, with the long-ranged forces of the Born charges. A mode's diffusivity sums its couplings to the others by the heat flux, and we gave that sum's delta function a Gaussian's standard deviation of 1.1 meV, which is four spacings of the lower half of the modes. The modes have Bose–Einstein statistics, and the structure is frozen at every temperature. Anharmonicity, the long free paths of sound waves, any electrons' heat and a film's interfaces are left out.", "known_error": "It usually reads low, and it failed its check on films. For about 55 bulk oxide glasses at room temperature, it gave a median 0.8 of the measured value, and 0.65 to 1.1 for eight in ten. About a quarter of those were measured as diffusivities, which we multiplied by our own heat capacities. For 19 oxide and nitride films the median was 0.8 too, but that range was 0.5 to 1.6, and it predicted the changes between one laboratory's films no better than assuming none. In–Zn and In–Ga–Zn oxides read 0.45 to 0.75, and no oxide of Hf or Zr could be checked. Other temperatures are nearly unchecked, and the cold values can be much lower still, as Si₃N₄'s was at 100 K.", "at_300_k_w_per_m_k": 0.682, "along_x_y_and_z_at_300_k_w_per_m_k": [0.688, 0.687, 0.669], "by_temperature_w_per_m_k": {"100 K": 0.416, "150 K": 0.528, "200 K": 0.599, "250 K": 0.647, "300 K": 0.682, "400 K": 0.726, "500 K": 0.752, "600 K": 0.768}}, "dielectric_response": {"method": "Perturbation theory in r²SCAN+rVV10 by our DFT code, on a shifted 2×2×2 mesh, with the ions' part from the harmonic modes at Γ. One soft mode can dominate that part in a cell.", "known_error": "These weren't themselves checked against measurements. In 356 oxide cells both constants were a median 2% above those of a method in VASP, whose static constant erred by about 25% against measured oxides. That one was 1.6 to 1.8 times too high for five of nine films with much La or Zr, and only 0.4 to 0.6 of the four highest measured constants, those of Nb₂O₅, SrTa₂O₆, LaLuO₃ and a bismuth borate.", "electronic_dielectric_constant": 3.32, "static_dielectric_constant": 10.1, "mean_born_charges_e": {"O": -1.87, "Si": 3.14, "Zn": 2.09}}, "run_times": ["r²SCAN+rVV10 relaxation, perturbation theory with a field and Allen–Feldman sums in our DFT code (102 atoms): 652 s on 16 vCPUs (AMD EPYC)."]}